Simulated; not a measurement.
{"formula": "C5H6N2O2", "space_group": "Ibam", "property": "refractive index and optical absorption", "method": {"name": "r²SCAN+rVV10 by independent particles, moved to HSE06's gap, without excitons, local fields, phonons or spin–orbit coupling", "program": "dft", "known_error": "In our tests on three crystals of molecules or rare-gas atoms the refractive index was 6 to 9% too high, partly because their relaxed cells are denser than the measured ones."}, "notes": ["Local fields, which are strong in a molecule or a molecular ion, would lower the index most along its bonds, and can halve the birefringence, though they hardly changed a carbonate's.", "The onsets rest on HSE06's gap, which is too narrow in such crystals, and leave out excitons, which lower a real edge and so take back much of that error, or reverse it. In our two tests, that gap lay 0.3 and 0.4 eV above the measured edge of absorption.", "Coordinates of k are in the reciprocal axes of the conventional cell.", "The remaining notes are on the crystal's structure and ground state.", "In a crystal of molecules, the gap in r²SCAN+rVV10 was typically 35 to 45% narrower than by G₀W₀ in our tests."], "structure": {"cell": {"a": 13.096, "b": 13.076, "c": 6}, "sites": [["C", "8j", 0.0378, 0.2319, 0], ["C", "8j", 0.1212, 0.397, 0], ["C", "8j", 0.1384, 0.0729, 0], ["C", "8j", 0.2201, 0.2378, 0], ["C", "8j", 0.2286, 0.1345, 0], ["H", "8j", 0.0202, 0.9129, 0], ["H", "8j", 0.1985, 0.4276, 0], ["H", "8j", 0.1967, 0.5998, 0], ["H", "8j", 0.2133, 0.7869, 0], ["H", "16k", 0.0798, 0.4219, 0.1481], ["O", "8j", 0.0455, 0.7253, 0], ["O", "8j", 0.1359, 0.978, 0], ["N", "8j", 0.048, 0.1277, 0], ["N", "8j", 0.1283, 0.2861, 0]], "relaxed_in": "r²SCAN+rVV10", "starting_structure": "a measured one from the Crystallography Open Database"}, "values": {"refractive_index_at_long_wavelengths": 1.76, "electronic_permittivity": 3.08, "refractive_index_at_589_nm": 1.8, "refractive_index_at_589_nm_by_polarisation": {"along a": 1.81, "along b": 2.03, "along c": 1.51}, "birefringence_at_long_wavelengths": 0.453, "birefringence_at_589_nm": 0.517, "abbe_number": 23, "onset_of_direct_absorption_at_1_per_μm_eV": 4.48, "onset_above_band_gap_eV": 0.02, "onset_of_direct_absorption_at_10_per_μm_eV": 4.49, "direct_absorption_at_589_nm_per_μm": 0, "efficiency_of_an_ideal_solar_cell_0.5_μm_thick_by_direct_absorption_percent": 0.0}, "ground_state": {"method": "r²SCAN+rVV10", "program": "dft", "energy_above_hull_meV_per_atom": 155, "magnetic_order": "none"}, "notes_on_the_results": {"notes": ["Every transition is moved up by 0.82 eV, which makes the least direct gap 4.48 eV, as in HSE06. The band gap in HSE06 is 4.46 eV, and without phonons nothing is absorbed between the two.", "The transition across r²SCAN+rVV10's least direct gap, at a point near k = (0, 0.33, 0), is allowed: its Kane energy 2|p|²/m is 1.54 eV, as a mean over polarisations (0.00 along a, 4.6 along b and 0.00 along c).", "Some polarisation reaches 1 per μm at 4.48 eV, and at 4.82 eV all of them do, a spread of 0.34 eV. By axis, it is first reached at 4.82 eV along a, 4.48 eV along b and 4.72 eV along c.", "Up to 11 eV, the mean ε₂, smoothed by 0.1 eV, has peaks of 3.8 at 4.7 eV, 3.7 at 6.2 eV, 3.9 at 7.3 eV and 0.91 at 9.0 eV.", "The remaining notes are on the crystal's structure and ground state.", "Its volume ends 5% smaller than in the measured structure from which it began. The calculation leaves out thermal and zero-point expansion."]}, "run_times": {"this_property": ["HSE06 single point with band energies (60 atoms, 20 k-points, bands at 7 k-points): 2.1 min on 16 vCPUs (AMD EPYC 7R32).", "r²SCAN+rVV10 single point with independent-particle optics (60 atoms, 45 k-points, 229 bands, k·p interpolation between the k-points): 49 s on 16 vCPUs (Intel Xeon).", "r²SCAN+rVV10 single point with independent-particle optics (60 atoms, 45 k-points, 1 k-point for the optics, 87 empty bands): 13 s on 16 vCPUs (AMD EPYC).", "Together these used 50 vCPU-minutes."]}}